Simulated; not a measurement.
{"formula": "Ag2PdF4", "space_group": "I4/mmm", "property": "surface energy and band edges", "of": {"face": "(1 0 1)", "termination": "AgF2, with Pd at 1.02 Å beneath it as cut"}, "method": {"name": "r²SCAN on a slab, with HSE06 for the band edges that are marked so", "program": "dft", "known_error": "In our tests on ten faces, ionisation energies were on average 0.4 eV off in HSE06 and 0.8 in r²SCAN, and up to 1.1 and 1.7 too low (MgO), and seven faces' affinities 0.3 and 0.4 eV off on average, and up to 0.9 and 1.2; the surface energy is untested."}, "notes": ["The cut breaks 16.1 Ag–F (2.58 Å) bonds per nm², for the two new faces together.", "The slab is bare and stoichiometric. A learned potential (PET-OMat) chose its cut and starting positions, from which r²SCAN relaxed it, with its middle held. A reconstruction may have been missed.", "The remaining notes are on the crystal's structure and ground state.", "r²SCAN puts Cu's and Ag's filled d levels too high, so such a compound's gap is typically 1 to 2 eV too narrow, and can close."], "caution": "The crystal's structure or ground state is in some doubt; see the notes after the results.", "values": {"surface_energy_J_per_m2": 0.25, "ionisation_energy_eV": 6.45, "electron_affinity_eV": 4.51, "ionisation_energy_hse06_eV": 7.45, "electron_affinity_hse06_eV": 4.15, "gap_at_face_eV": 1.94, "tensile_surface_stress_averaged_over_directions_N_per_m": 0.4, "outer_atoms_move_out_from_slab_middle_A": {"F": 0.01, "Ag": -0.16}}, "structure": {"cell": {"a": 5.867, "c": 6.097}, "sites": [["Ag", "4d", 0, 0.5, 0.25], ["Pd", "2a", 0, 0, 0], ["F", "8h", 0.2377, 0.2377, 0]], "relaxed_in": "r²SCAN", "starting_structure": "a calculated one, made by putting other elements into a structure from the Materials Project or the Crystallography Open Database and relaxing it with the learned potential PET-OMat", "slab": {"atoms": 42, "thickness_A": 25.4, "surface_cell": {"a": 5.15, "b": 5.15, "gamma": 110.5}}}, "ground_state": {"method": "r²SCAN", "program": "dft", "energy_above_hull_meV_per_atom": 39, "magnetic_order": "none"}, "notes_on_the_results": {"notes": ["The remaining notes are on the crystal's structure and ground state.", "The crystal's relaxation moved far from the starting structure.", "The crystal's relaxation began in space group Cmce with 14 atoms in the primitive cell, and ended within 0.03 Å of the higher symmetry of space group I4/mmm.", "The crystal lies 39 meV per atom above another structure of this formula, one built by analogy with a form of Ag₂NiF₄, in space group P2_1/c."]}, "run_times": {"this_property": ["The learned potential PET-OMat, first guess at the structure, which DFT may not use (7 atoms): 13 s on 4 vCPUs (Intel Xeon).", "The learned potential PET-OMat, screening and relaxations of candidate slabs, 3 runs (at most 128 atoms): from 2.4 min (1 face) to 6.8 min (12 faces) on 16 vCPUs (AMD EPYC), summing to 12 min.", "r²SCAN relaxation in a fixed cell, 8 runs (cell with vacuum): from 25 s (42 atoms, 16 k-points, 2 steps) to 4.2 min (126 atoms, 4 k-points, 7 steps) on 16 vCPUs, summing to 11 min.", "r²SCAN single point, 6 runs: from 12 s (7 atoms, 96 k-points) to 49 s (28 atoms, 16 k-points, cell with vacuum) on 4 vCPUs (Intel Xeon), summing to 2.5 min.", "r²SCAN single point, 10 runs (cell with vacuum): from 20 s (49 atoms, 3 k-points) to 1.7 min (126 atoms, 4 k-points) on 16 vCPUs (Intel Xeon), summing to 7.7 min.", "r²SCAN single point with band energies, 4 runs (cell with vacuum): from 32 s (42 atoms, 16 k-points, bands at 24 k-points) to 7.9 min (126 atoms, 4 k-points, bands at 14 k-points) on 16 vCPUs (Intel Xeon), summing to 14 min.", "r²SCAN single point with band energies, 2 runs (7 atoms, bands at 1 k-point): 5 s (5×5×5 k-mesh) and 5 s (4×4×4 k-mesh) on 4 vCPUs (Intel Xeon).", "HSE06 single point with band energies (7 atoms, 5×5×5 k-mesh, bands at 4 k-points): 13 s on 16 vCPUs (AMD EPYC).", "HSE06 single point, 4 runs (cell with vacuum): from 51 s (28 atoms, 9 k-points) to 6.1 min (84 atoms, 4 k-points) on 16 vCPUs (Intel Xeon), summing to 13 min.", "Together these used 15 vCPU-hours.", "These runs were for 4 cuts of its faces together."]}}